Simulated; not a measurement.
{"material": "amorphous SiO₂/largely crystalline HfO₂ with an oxide layer of Th, at 10.9×10¹⁴ cations/cm²", "family": "thinner and thicker dipole layers between amorphous silica and largely crystalline hafnia", "design": {"dopant": "Th", "codopant": null, "share": 50, "cations": 12}, "added_cations_1e14_per_cm2": {"Th": 10.88}, "method": "Learned potentials made this structure. NEP89 quenched the two films, and PET-MAD relaxed them, and then, with every mass set to 25 u, melted the middle of the stack at 5000 K, held it at 3200 K for 4.5 ps, cooled it to 1400 K in 9 ps and then to 100 K, and relaxed it. r²SCAN at 500 eV (PAW, Γ point, dipole correction) then relaxed it for up to 12 steps, towards 0.12 eV/Å. Atoms tagged 0 stayed where the potentials put them, and those tagged 2 moved as one body. The undoped stacks' and crystalline oxides' values were calculated beforehand in the DFT code, with the same PAW files. A threshold shift is the vacuum step of a blank, which is the same stack with a layer of HfO₂, less this stack's. The blank's layer has as many cations as this one. What HSE06 adds to the blank is taken from a blank with eight. No cell was tested for whether bonds still join the silica to the hafnia.", "check_against_measurements": "At this dose the method failed its check. With La, Al and Y, mean shifts from the blank were 0.37 V off, where predicting no shift gives 0.29, though the three came out in the measured order. From the stack with no layer, which wasn't the check's zero, they were 0.20 V off. The measured values were interpolated or scaled from other doses, and the other elements and quantities are unchecked at this one. No measured shift was compared for Th.", "limits": "There is no silicon channel, gate metal or fixed charge, and the layer was put at the interface by hand. The potentials have no explicit long-range electrostatics. PET-MAD's energies favour large dipoles more than r²SCAN's do, so it probably exaggerates differences between layers. The slab's free faces can set its gap. The melt's height is fixed by an assumed volume for each oxide, which the added thickness mostly repeats.", "note": "This is one small glass. Its step scatters from glass to glass by 0.6 to 1.2 V, depending on the layer, so only the mean of many is a prediction. A state's shares are as the DFT code divides it among the atoms, and another division would give other shares.", "zero_of_the_shifts": "The blank only adds HfO₂ to HfO₂, which should shift nothing, yet its vacuum step lies 0.41 ± 0.05 V from that of the stack with no layer, for an unknown cause. So the zero of these shifts is unsure by about that much, and those from the blank were mostly more negative than the measured ones.", "threshold_shift_of_all_cells_V": {"mean": -0.515, "standard_error": 0.069, "cells": 127, "mean_from_the_stack_with_no_layer": -0.105}, "r2SCAN": {"vacuum_step_hafnia_less_silica_eV": -1.985, "slab_gap_eV": 3.895, "highest_filled_state_shares": {"O": 0.95, "Si": 0.03, "Hf": 0.01, "Th": 0.01}, "lowest_empty_state_shares": {"O": 0.42, "Si": 0.0, "Hf": 0.54, "Th": 0.04}, "threshold_shift_V": -0.561, "largest_force_left_eV_per_angstrom": 0.1, "dopants": {"Th": {"effective_coordination_number": 6.15, "oxygen_bond_angstrom": 2.376, "share_of_its_oxygens_on_Si": 0.29, "share_of_its_oxygens_on_Hf": 0.69}}, "Si_O_Si_bridges": 40, "oxygens_on_one_Si": 16, "O_O_bonds": 0}, "structure_from_the_learned_potentials": {"cell_angstrom": [10.5, 10.5, 31.0], "elements": "O O Si O O O O Si Si O O Si O O O Si O O Si Si Si O O Si O O O Si O O Si Si O O O O O Si Si O O O Si Si O O Si O O Si O O O O O O O O O Si O Si Si O O O O Si Si O O Si Hf O O O Hf Hf O O O Hf O Hf O Hf Hf O O Hf Hf O O O O Hf O O O O Hf Hf O Hf Hf O O O O O O O O O Hf Hf Hf Hf O O O O O Hf O O Hf O O O O Hf O O O Hf Hf O O O Hf O O O Th O Th O O O O O O O O Th Th Th Th O Th Th O O O O O O Th Th O Th O O O O Th O O O", "tags": "100010111010110001101101111100110011101101010001000101011110010100001000112212121111212222222122211212122112112211121222122111111112122211221221111111111111111111111111111111111111", "positions_angstrom": [[5.992, 1.848, 10.038], [0.514, 7.755, 7.854], [7.578, 5.099, 5.892], [5.448, 2.96, 7.246], [9.732, 9.902, 10.685], [6.96, 9.418, 5.675], [8.126, 5.056, 10.949], [5.445, 2.484, 11.445], [3.038, 0.289, 9.358], [1.35, 4.02, 5.308], [1.346, 2.599, 12.642], [0.034, 3.964, 6.292], [1.569, 0.675, 10.145], [0.58, 1.913, 16.88], [3.249, 5.728, 5.538], [6.077, 6.374, 8.146], [7.47, 6.648, 5.318], [10.123, 6.14, 9.768], [10.317, 0.725, 9.967], [3.808, 7.034, 6.302], [6.537, 5.413, 11.194], [3.981, 4.069, 9.503], [5.039, 7.69, 5.474], [3.725, 7.545, 12.224], [7.052, 9.95, 10.418], [4.474, 10.13, 9.886], [5.019, 8.466, 12.394], [3.068, 5.272, 10.204], [6.71, 7.757, 7.579], [0.316, 5.029, 7.484], [5.998, 0.294, 9.548], [2.133, 1.776, 16.341], [4.504, 6.445, 7.676], [2.979, 3.756, 7.379], [5.638, 6.975, 15.361], [2.424, 8.587, 12.267], [9.786, 6.421, 12.484], [4.164, 3.02, 8.203], [9.12, 6.336, 10.986], [9.968, 2.029, 10.863], [4.05, 3.232, 5.055], [2.053, 5.946, 9.127], [5.555, 2.891, 5.64], [8.298, 9.236, 11.154], [9.461, 0.794, 8.486], [3.743, 1.508, 8.612], [9.966, 0.881, 6.957], [3.667, 3.548, 13.652], [0.534, 10.145, 6.644], [2.902, 4.169, 5.788], [2.411, 9.718, 8.384], [0.394, 7.075, 18.182], [6.595, 4.036, 5.128], [0.062, 5.232, 21.634], [0.008, 2.388, 6.68], [3.384, 6.661, 13.589], [3.821, 6.548, 10.932], [6.645, 6.081, 12.696], [8.337, 7.704, 10.654], [0.559, 6.25, 8.495], [9.084, 4.483, 5.727], [2.236, 3.948, 12.975], [1.488, 8.949, 7.298], [2.052, 1.132, 14.868], [8.576, 0.774, 6.147], [6.12, 1.372, 5.465], [6.996, 5.216, 7.428], [7.029, 0.372, 6.401], [10.212, 2.294, 12.467], [2.605, 8.134, 6.412], [6.599, 0.377, 8.025], [6.583, 7.89, 5.955], [4.092, 0.425, 21.671], [8.381, 1.399, 17.077], [6.528, 5.519, 25.936], [1.609, 0.271, 24.13], [5.811, 4.332, 21.742], [2.72, 9.018, 24.412], [10.179, 6.397, 15.592], [9.386, 3.769, 23.932], [9.5, 3.322, 18.732], [3.742, 5.614, 18.693], [10.095, 0.92, 13.282], [9.054, 3.837, 21.65], [4.086, 2.021, 25.901], [6.199, 7.365, 17.266], [0.134, 0.268, 25.518], [4.139, 0.272, 23.936], [9.335, 2.021, 25.892], [2.723, 2.021, 24.421], [7.97, 5.518, 24.409], [9.333, 5.524, 25.888], [6.53, 9.014, 25.937], [10.206, 9.624, 17.49], [1.277, 2.019, 25.945], [5.385, 0.265, 25.522], [4.137, 3.768, 23.937], [7.668, 8.37, 18.345], [5.313, 7.074, 19.013], [6.856, 3.766, 24.13], [3.689, 7.195, 21.721], [5.383, 7.266, 25.515], [6.036, 10.208, 21.262], [5.384, 3.767, 25.522], [7.972, 2.018, 24.414], [8.508, 8.88, 22.192], [2.714, 5.615, 22.346], [1.606, 3.769, 24.131], [8.67, 6.89, 20.366], [3.807, 0.04, 19.735], [9.384, 7.268, 23.925], [6.856, 0.267, 24.127], [2.883, 7.177, 19.872], [4.634, 0.24, 14.105], [5.888, 1.778, 14.54], [0.131, 3.769, 25.52], [4.826, 0.515, 17.869], [2.72, 5.52, 24.415], [1.276, 5.521, 25.939], [9.388, 0.272, 23.93], [8.233, 2.001, 22.304], [4.134, 7.266, 23.931], [6.529, 2.015, 25.941], [9.814, 1.363, 18.422], [7.252, 3.658, 20.516], [2.704, 1.832, 22.218], [6.907, 1.467, 20.732], [0.536, 8.572, 21.046], [8.3, 8.554, 15.552], [5.536, 6.509, 21.648], [8.101, 9.235, 12.748], [0.131, 7.268, 25.512], [6.186, 1.674, 18.916], [1.603, 7.269, 24.12], [4.086, 9.016, 25.887], [7.97, 9.017, 24.407], [9.856, 7.173, 21.825], [6.525, 3.841, 15.072], [6.854, 7.268, 24.12], [1.278, 9.015, 25.937], [9.245, 7.652, 17.141], [9.335, 9.019, 25.882], [4.085, 5.521, 25.892], [5.24, 4.989, 17.424], [1.999, 3.787, 21.168], [6.403, 2.08, 12.663], [8.366, 5.066, 14.186], [6.144, 6.152, 9.752], [0.654, 9.096, 14.637], [9.335, 3.486, 13.077], [4.316, 4.501, 20.409], [2.898, 0.726, 17.312], [3.194, 9.099, 22.222], [2.001, 4.456, 19.023], [5.345, 2.274, 21.794], [0.642, 4.621, 17.025], [4.189, 5.084, 15.268], [1.496, 8.935, 18.918], [6.932, 8.124, 20.469], [5.406, 9.305, 17.078], [2.718, 0.445, 12.928], [1.017, 7.181, 13.816], [0.127, 2.537, 21.399], [9.128, 3.961, 16.016], [8.661, 0.598, 20.042], [7.808, 5.294, 22.374], [2.28, 4.656, 11.505], [1.48, 4.848, 14.123], [7.27, 3.462, 17.362], [6.34, 8.891, 14.092], [3.967, 1.785, 11.671], [9.526, 0.058, 15.255], [7.27, 0.463, 14.783], [0.78, 0.407, 19.674], [5.621, 4.098, 11.371], [7.834, 6.092, 17.098], [10.158, 0.267, 21.691], [2.786, 5.995, 16.891], [2.58, 3.348, 16.359], [5.363, 1.975, 16.526]]}, "structure_after_r2SCAN": {"cell_angstrom": [10.5, 10.5, 31.0], "elements": "O O Si O O O O Si Si O O Si O O O Si O O Si Si Si O O Si O O O Si O O Si Si O O O O O Si Si O O O Si Si O O Si O O Si O O O O O O O O O Si O Si Si O O O O Si Si O O Si Hf O O O Hf Hf O O O Hf O Hf O Hf Hf O O Hf Hf O O O O Hf O O O O Hf Hf O Hf Hf O O O O O O O O O Hf Hf Hf Hf O O O O O Hf O O Hf O O O O Hf O O O Hf Hf O O O Hf O O O Th O Th O O O O O O O O Th Th Th Th O Th Th O O O O O O Th Th O Th O O O O Th O O O", "tags": "100010111010110001101101111100110011101101010001000101011110010100001000112212121111212222222122211212122112112211121222122111111112122211221221111111111111111111111111111111111111", "positions_angstrom": [[5.949, 1.869, 9.938], [0.514, 7.755, 7.854], [7.578, 5.099, 5.892], [5.448, 2.96, 7.246], [9.756, 9.942, 10.675], [6.96, 9.418, 5.675], [8.124, 5.042, 10.882], [5.366, 2.424, 11.355], [3.057, 0.286, 9.364], [1.35, 4.02, 5.308], [1.364, 2.66, 12.502], [0.034, 3.964, 6.292], [1.564, 0.67, 10.146], [0.929, 2.086, 17.095], [3.249, 5.728, 5.538], [6.077, 6.374, 8.146], [7.47, 6.648, 5.318], [10.136, 6.152, 9.771], [10.329, 0.763, 9.934], [3.808, 7.034, 6.302], [6.536, 5.352, 11.149], [3.997, 4.069, 9.49], [5.039, 7.69, 5.474], [3.839, 7.599, 11.994], [7.083, 10.019, 10.427], [4.5, 10.092, 9.822], [5.128, 8.518, 12.125], [3.098, 5.291, 10.123], [6.71, 7.757, 7.579], [0.316, 5.029, 7.484], [5.997, 0.293, 9.528], [2.292, 1.75, 16.23], [4.504, 6.445, 7.676], [2.979, 3.756, 7.379], [5.927, 6.746, 15.105], [2.486, 8.546, 11.977], [9.766, 6.412, 12.424], [4.164, 3.02, 8.203], [9.08, 6.344, 10.94], [9.978, 2.148, 10.714], [4.05, 3.232, 5.055], [2.057, 5.953, 9.086], [5.555, 2.891, 5.64], [8.323, 9.281, 11.132], [9.461, 0.794, 8.486], [3.743, 1.508, 8.612], [9.966, 0.881, 6.957], [3.788, 3.43, 13.447], [0.534, 10.145, 6.644], [2.902, 4.169, 5.788], [2.411, 9.718, 8.384], [0.542, 6.915, 17.804], [6.595, 4.036, 5.128], [0.283, 4.864, 21.087], [0.008, 2.388, 6.68], [3.568, 6.765, 13.417], [3.905, 6.556, 10.762], [6.618, 6.065, 12.623], [8.332, 7.74, 10.638], [0.559, 6.25, 8.495], [9.084, 4.483, 5.727], [2.344, 3.902, 12.862], [1.488, 8.949, 7.298], [1.82, 1.197, 14.794], [8.576, 0.774, 6.147], [6.12, 1.372, 5.465], [6.996, 5.216, 7.428], [7.029, 0.372, 6.401], [10.221, 2.42, 12.313], [2.605, 8.134, 6.412], [6.599, 0.377, 8.025], [6.583, 7.89, 5.955], [4.332, 0.074, 21.239], [8.712, 1.264, 16.628], [6.81, 5.16, 25.465], [1.891, -0.088, 23.659], [6.022, 3.958, 21.374], [3.002, 8.659, 23.941], [10.335, 6.41, 15.28], [9.668, 3.41, 23.461], [9.354, 2.823, 18.829], [3.895, 5.37, 18.383], [10.158, 0.972, 13.004], [9.248, 3.478, 20.843], [4.368, 1.662, 25.43], [6.316, 7.1, 17.07], [0.416, -0.092, 25.046], [4.421, -0.087, 23.465], [9.617, 1.662, 25.421], [3.005, 1.662, 23.95], [8.252, 5.159, 23.937], [9.615, 5.164, 25.417], [6.812, 8.655, 25.466], [10.346, 9.504, 17.099], [1.559, 1.66, 25.473], [5.667, -0.094, 25.05], [4.419, 3.409, 23.466], [7.754, 8.169, 18.099], [5.406, 6.924, 18.875], [7.138, 3.407, 23.658], [3.973, 6.831, 21.253], [5.666, 6.907, 25.044], [6.268, 9.819, 20.891], [5.666, 3.408, 25.051], [8.254, 1.659, 23.943], [8.801, 8.506, 21.79], [2.918, 5.317, 21.896], [1.889, 3.41, 23.66], [8.965, 6.546, 19.91], [4.044, -0.349, 19.292], [9.666, 6.908, 23.454], [7.138, -0.092, 23.656], [2.977, 6.892, 19.495], [4.447, 0.159, 14.01], [5.744, 1.673, 14.334], [0.414, 3.41, 25.049], [5.013, 0.201, 17.495], [3.002, 5.161, 23.944], [1.558, 5.162, 25.467], [9.67, -0.087, 23.458], [8.461, 1.74, 21.801], [4.416, 6.907, 23.46], [6.811, 1.656, 25.47], [10.028, 0.978, 18.089], [7.214, 3.311, 19.967], [2.901, 1.435, 21.765], [7.164, 1.055, 20.337], [0.807, 8.28, 20.628], [8.353, 8.396, 15.276], [5.802, 6.074, 21.337], [8.184, 9.29, 12.743], [0.413, 6.909, 25.041], [6.532, 1.124, 18.492], [1.885, 6.91, 23.649], [4.368, 8.658, 25.416], [8.252, 8.658, 23.936], [10.186, 6.809, 21.345], [6.596, 3.714, 14.879], [7.136, 6.909, 23.648], [1.56, 8.656, 25.466], [9.353, 7.577, 16.865], [9.618, 8.66, 25.411], [4.367, 5.162, 25.421], [5.473, 4.96, 17.16], [2.202, 3.457, 20.743], [6.37, 1.928, 12.505], [8.339, 5.152, 14.221], [6.162, 6.124, 9.734], [0.835, 9.164, 14.116], [9.381, 3.568, 13.022], [4.462, 4.192, 20.04], [3.101, 0.56, 16.982], [3.472, 8.726, 21.778], [2.133, 4.298, 18.653], [5.555, 1.834, 21.363], [0.931, 4.623, 16.608], [4.421, 5.028, 14.961], [1.802, 8.652, 18.488], [7.197, 7.767, 20.26], [5.484, 8.996, 16.59], [2.484, 0.372, 12.862], [1.146, 7.135, 13.49], [0.366, 2.196, 20.964], [9.308, 3.914, 15.962], [8.931, 0.108, 19.695], [8.047, 4.844, 21.863], [2.314, 4.767, 11.48], [1.734, 4.828, 14.085], [7.43, 3.117, 17.172], [6.229, 8.781, 13.982], [3.891, 1.705, 11.54], [9.419, -0.131, 14.761], [7.113, 0.335, 14.63], [1.068, 0.089, 19.274], [5.617, 4.045, 11.356], [8.003, 6.006, 16.712], [10.513, -0.05, 21.29], [3.014, 5.962, 16.605], [2.926, 3.256, 16.122], [5.505, 1.858, 16.372]]}, "run_times": ["melt and quench of 2 cells with the learned potential PET-MAD, 64 runs (180 atoms): 2,198 to 5,347 s each on 4 vCPUs (AMD EPYC, Intel Xeon).", "r²SCAN relaxation, 127 runs (180 atoms): 214 to 1,680 s each on 16 vCPUs (AMD EPYC, Intel Xeon).", "HSE06 single point, 4 runs (180 atoms): 546 to 1,137 s each on 16 vCPUs (AMD EPYC, Intel Xeon)."]}